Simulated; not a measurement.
{"fragment": "Rh(CH3)Cl2", "formula": "RhCH3Cl2", "face": "RhAl(110)", "about": "Part of a network of reactions for the thermal atomic layer deposition of RhAl on itself. The slab was cut from the crystal at rev-vdW-DF2's lattice (a = 2.990 Å), and is 6.4 Å thick, with its lowest 50% of atoms held and Al and Rh outermost. In rev-vdW-DF2 it had the lowest surface energy of 8 endings of 5 low-index faces that aren't polar, each in its smallest cell, at chemical potentials midway between those of the film's equilibria with its two neighbouring solids. In rev-vdW-DF2's tests of this slab with Cl, CO and an adatom, a finer k-mesh than the energies' moved an energy of adsorption by up to 0.04 eV (2.3%), a wider cell (where the site was the same) by 0.009 eV (0.5%), and more held layers by 0.06 eV (3.7%), where the percentages are of those energies' mean size.", "method": "Plane-wave PAW DFT. rev-vdW-DF2 made the structures and vibrations, from starts that learned potentials proposed, and r²SCAN+rVV10, optB88-vdW and RPBE are single points on those structures. optB88-vdW is close kin to rev-vdW-DF2, so their agreement shows little, and RPBE has no dispersion, so it binds large fragments too weakly. A star marks what is adsorbed. Each fragment is alone in its cell on a clean face, where a film that grows is crowded and rough. Energies are electronic, with no zero-point energy unless they say so. The slab is Al32Rh32, with its lowest 32 atoms held, in a cell of 1.01 nm² by 25 Å, with a dipole correction. Its k-mesh is 2×2 shifted for structures and 3×3 for energies, which are extrapolated from a Gaussian smearing of 0.2 eV. Each energy had a search for lower electronic states. rev-vdW-DF2's also tested for a magnet, and the other methods have spin only where it found one. Free molecules and solids were relaxed in rev-vdW-DF2 too, in cells and meshes of their own, and each method has one cutoff for them and the slab. Atoms count as bonded within 1.22 times the sum of their covalent radii plus 0.1 Å, and hollows of different stacking aren't told apart. Wavenumbers are with the slab held still, so by the reduced mass the stretch of a bond to one of its atoms is too low, by up to about half where that atom is much the lighter.", "search": "The learned potential PET-MAD relaxed 112 starts, which were made by docking it at random sites. It then tried 64 changes to the lowest. Another learned potential relaxed 144 more starts. DFT relaxed 5 of the proposed structures.", "known_errors": ["Against 9 binding energies of H, O and small molecules on Ru, Rh and Ir, derived from measurements, the mean absolute error was 0.33 eV (29% of the mean size) in rev-vdW-DF2, 0.49 (43%) in r²SCAN+rVV10, 0.33 (29%) in optB88-vdW and 0.29 (25%) in RPBE. In rev-vdW-DF2, all of them were too strong. RPBE's error is mostly that of NH₃ and two alkanes, which it binds too weakly or not at all. In rev-vdW-DF2, 7 differences between them of over 0.2 eV (0.61 on average) were 25% off, and 100% had the right sign. So rev-vdW-DF2 missed our pass mark (0.2 eV and 25%, with differences under 50% off and 85% right in sign). Trends between faces are barely tested. No measured case had a halogen, a precursor or a large ligand, or was on Mo or a compound.", "In all 26 whole reactions that were checked against tabulated enthalpies (of metal halides, carbonyls and RuO₄), all four methods put the way from the gaseous precursor to the film too far uphill, by a mean 1.6 to 1.9 eV a molecule (47% to 57% of the mean size). Their spread doesn't show this error, and how it's shared among the steps is unknown.", "A random 75 early fragments were searched again, about three times as hard and from another seed. In rev-vdW-DF2 that found a state over 0.1 eV lower (3% of a mean formation energy) in 6 of them, by at most 0.8 eV. The larger ones among them had had about 50 to 65 starts on PET-MAD, where later ones have 112."], "first_starts_that_became_something_else_on_PET-MAD": {"Rh(CH3)Cl* + Cl*": 37, "Rh(CH3)* + 2 Cl*": 2, "RhCl2* + CH3*": 1}, "formation_energy_eV": {"reaction": "Rh(solid) + CH4(g) + 2 HCl(g) → Rh(CH3)Cl2* + 1.5 H2(g)", "rev-vdW-DF2": -0.82, "r²SCAN+rVV10": -1.0, "optB88-vdW": -0.95, "RPBE": 0.2, "range": "1.20 eV, 162% of their mean size (0.18 eV without RPBE)", "signs": "differ, but only by RPBE's"}, "in_rev-vdW-DF2": {"bonded": "Rh to 2 Al and 2 Rh; Cl to 1 Rh (×2)", "bonds_to_the_slab_Å": {"Rh1–Al(s)": [2.48, 2.48], "Rh1–Rh(s)": [2.91, 2.92], "Cl6–Rh(s)": [2.41], "Cl7–Rh(s)": [2.41]}, "own_bonds_Å": {"Rh1–C2": 2.09, "C2–H3": 1.1, "C2–H4": 1.1, "C2–H5": 1.09, "Rh1–Cl6": 2.37, "Rh1–Cl7": 2.38}, "bader_charge_e": -1.25, "bader_charges_e": {"Rh1": -0.33, "C2": -0.14, "H3": 0.03, "H4": 0.03, "H5": 0.03, "Cl6": -0.43, "Cl7": -0.44}, "work_function_eV": {"clean": 5.05, "with_it": 5.06}, "d_band_centre_of_the_bonded_atoms_when_clean_eV": -1.61, "largest_move_of_a_slab_atom_Å": 0.13, "wavenumbers_cm-1": "44 54 58 63 78 151 174 187 225 246 253 287 473 699 776 1133 1384 1399 2957 3061 3089", "poses_and_their_eV_above_it_on_the_structures_mesh": [["Rh to 2 Al and 2 Rh; Cl to 1 Rh (×2)", 0.0], ["Rh to 2 Al and 2 Rh; Cl to 2 Rh; Cl to 1 Al and 1 Rh", 0.08], ["Rh to 2 Al and 2 Rh; Cl to 1 Al and 1 Rh (×2)", 0.09]], "structure_Å": "Rh1 0.00 0.00 1.89; C2 0.03 -0.02 3.98; H3 -0.04 -1.08 4.27; H4 1.00 0.41 4.27; H5 -0.80 0.56 4.39; Cl6 -1.91 1.35 2.26; Cl7 1.92 -1.36 2.25; Al(s) 0.93 1.32 0.01; Al(s) -0.94 -1.32 0.01; Rh(s) -1.71 1.21 -0.14; Rh(s) 1.70 -1.20 -0.14"}, "run_times": ["a search for a fragment's poses with the learned potential PET-MAD (71 atoms): 286 s on 16 vCPUs (AMD EPYC).", "relaxations with a learned potential, and not DFT (71 atoms): 23 s on one shared H100.", "rev-vdW-DF2 relaxation of a slab, 6 runs (64 to 71 atoms): 21 to 493 s each on 16 vCPUs (AMD EPYC, Intel Xeon).", "rev-vdW-DF2 single point on a slab, with a search for lower electronic states, 4 runs (64 to 71 atoms): 12 to 153 s each on 16 vCPUs (AMD EPYC).", "r²SCAN+rVV10 single point on a slab, with a search for lower electronic states, 2 runs (64 to 71 atoms): 72 to 97 s each on 16 vCPUs (AMD EPYC).", "optB88-vdW single point on a slab, with a search for lower electronic states, 2 runs (64 to 71 atoms): 21 to 31 s each on 16 vCPUs (AMD EPYC).", "RPBE single point on a slab, with a search for lower electronic states, 2 runs (64 to 71 atoms): 18 to 58 s each on 16 vCPUs (AMD EPYC).", "rev-vdW-DF2 force constants of an adsorbate by finite differences in the DFT code, 2 runs (71 atoms): 144 to 653 s each on 16 vCPUs (AMD EPYC, Intel Xeon)."]}